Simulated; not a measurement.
{"material": "monolayer MoSSe (Se side down) on VSe₂", "family": "contacts to monolayer semiconductors", "design": {"channel": "Se-down-MoSSe", "contact": "VSe2", "face": null}, "system": "monolayer MoSSe (Se side down) on VSe₂", "channel": "MoSSe (Se side down)", "contact": "VSe₂", "contact_structure": "1T", "contact_face": "(0001)", "method": "One unstrained sheet on a slab of the contact, relaxed in r²SCAN+rVV10 by our DFT code, with 0.1 eV of Gaussian smearing, from a structure that the learned potential PET-MAD had chosen and relaxed. The free sheet's HSE06 band edges, with spin–orbit shifts from r²SCAN in VASP, are placed by the electrostatic potential at the sheet's innermost atoms. The values are the cells' weighted mean.", "check_against_measurements": {"summary": "Against published spectra of 18 monolayers on clean conductors (such as those of Bruix et al.), hole barriers were 0.20 eV off (root mean square, and 0.64 at worst), and the change from one channel to another 0.13 eV off, while three monolayer transistors' electron barriers (Xing et al. and Liu et al.) were 0.16 to 0.63 eV under the calculated ones. The change from one contact to another is much less sure: in those spectra it was 0.23 eV off, no better than predicting no change (0.20), and in devices, mostly of thicker flakes that were calculated as one sheet, it was 0.34 eV off against 0.42, a gain that rests on one laboratory's series, with only 5 of 14 large calculated changes measured at half their size or more. One more measured contact gave no result, as its relaxation didn't settle. A later comparison, with one spectrum each of MoSSe, WSSe, PtTe₂, phosphorene, arsenene and PbI₂ (such as that of Sakano et al.), was worse: their hole barriers were 0.38 eV off (0.73 for phosphorene), and a change of channel 0.41 eV, against 0.73 for predicting none. Beyond those, only the dichalcogenides of Mo and W, PtSe₂, InSe and GaSe were compared. The other properties, the metallic compounds and most of the other contacts weren't.", "properties": {"electron barrier": {"bar": "missed, with an error of 0.23 eV in a change of contact in spectra, against 0.20 for predicting no change, though it met the bar in devices and, over all the spectra, for a change of channel", "least_change_taken_as_resolved": "0.45 eV"}, "hole barrier": {"bar": "missed, with an error of 0.23 eV in a change of contact in spectra, against 0.20 for predicting no change, though it met the bar in devices and, over all the spectra, for a change of channel", "least_change_taken_as_resolved": "0.45 eV"}}, "failed": {"a barrier's change between two contacts, against spectra": "an error in a change of 0.23 eV, against a bar of 0.40 and 0.20 for predicting no change, though it beat that against devices"}}, "limits": "This is an ideal, clean and static contact to an undoped sheet, unlike a metal that is evaporated straight onto one. The free sheet's edges are moved rigidly, which leaves out the contact's screening of the gap and the mixing of their states. Barriers read from transistors can be far lower. Only pure Fe, Co and Ni have spin, and no charge density wave is looked for, though a contact's free top layer can relax into one. The sheet can shift one thin slab's work function by up to about 0.3 eV.", "notes": ["its edges are moved with the potential at its middle, so once carriers enter a band that lies on one side, the barriers can be off by about 0.3 eV"], "definitions": "The electron barrier is the sheet's conduction edge less the Fermi level, and the hole barrier the Fermi level less its valence edge. The spacing is between the two facing planes of atoms. The work of separation parts the two without letting either relax.", "free_sheet": {"structure": "Janus 2H", "lattice_A": [3.237, 3.237], "ionisation_energy_eV": 5.588, "electron_affinity_eV": 3.641}, "values": {"electron_barrier_eV": 1.427, "hole_barrier_eV": 0.52, "work_function_of_slab_underside_eV": 5.225, "vacuum_level_change_on_adding_sheet_eV": 0.586, "rigid_work_of_separation_J_per_m2": 0.32, "spacing_between_outer_planes_A": 3.397}, "cells": [{"contact_thickness": "2 layers", "contact_strains": [-0.0287, -0.0287], "area_A2": 9.07, "weight": 0.277, "values": {"electron_barrier_eV": 1.365, "hole_barrier_eV": 0.582, "work_function_of_slab_underside_eV": 5.128, "vacuum_level_change_on_adding_sheet_eV": 0.62, "rigid_work_of_separation_J_per_m2": 0.367, "spacing_between_outer_planes_A": 3.242}, "largest_force_eV_per_A": 0.012, "structure_from_learned_potential": {"cell_A": [[3.237, 0.0, 0.0], [-1.618, 2.803, 0.0], [0.0, 0.0, 30.251]], "symbols": ["Mo", "S", "Se", "Se", "V", "Se", "Se", "V", "Se"], "positions_A": [[1.608, 2.82, 21.722], [1.607, 4.689, 23.251], [1.609, 4.688, 20.04], [0.0, 0.002, 16.63], [1.62, 0.932, 15.037], [0.001, 1.87, 13.45], [0.0, 0.0, 10.184], [1.618, 0.934, 8.594], [0.0, 1.869, 7.0]]}, "structure_after_dft": {"cell_A": [[3.237, 0.0, 0.0], [-1.618, 2.803, 0.0], [0.0, 0.0, 30.251]], "symbols": ["Mo", "S", "Se", "Se", "V", "Se", "Se", "V", "Se"], "positions_A": [[1.614, 2.815, 21.568], [1.614, 4.684, 23.09], [1.614, 4.683, 19.876], [-0.002, 0.006, 16.634], [1.616, 0.94, 15.039], [-0.002, 1.874, 13.459], [0.0, 0.0, 10.338], [1.618, 0.934, 8.76], [0.0, 1.869, 7.16]]}}, {"contact_thickness": "2 layers", "contact_strains": [0.011, 0.011], "area_A2": 117.94, "weight": 0.723, "values": {"electron_barrier_eV": 1.451, "hole_barrier_eV": 0.496, "work_function_of_slab_underside_eV": 5.262, "vacuum_level_change_on_adding_sheet_eV": 0.573, "rigid_work_of_separation_J_per_m2": 0.303, "spacing_between_outer_planes_A": 3.456}, "largest_force_eV_per_A": 0.019, "structure_from_learned_potential": {"cell_A": [[-3.237, 11.212, 0.0], [-8.092, -8.409, 0.0], [0.0, 0.0, 30.075]], "symbols": ["Mo", "S", "Se", "Mo", "S", "Se", "Mo", "S", "Se", "Mo", "S", "Se", "Mo", "S", "Se", "Mo", "S", "Se", "Mo", "S", "Se", "Mo", "S", "Se", "Mo", "S", "Se", "Mo", "S", "Se", "Mo", "S", "Se", "Mo", "S", "Se", "Mo", "S", "Se", "Se", "Se", "Se", "Se", "Se", "Se", "Se", "Se", "Se", "Se", "Se", "Se", "V", "V", "V", "V", "V", "V", "V", "V", "V", "V", "V", "V", "Se", "Se", "Se", "Se", "Se", "Se", "Se", "Se", "Se", "Se", "Se", "Se", "Se", "Se", "Se", "Se", "Se", "Se", "Se", "Se", "Se", "Se", "Se", "Se", "V", "V", "V", "V", "V", "V", "V", "V", "V", "V", "V", "V", "Se", "Se", "Se", "Se", "Se", "Se", "Se", "Se", "Se", "Se", "Se", "Se"], "positions_A": [[-11.575, -1.933, 21.548], [-11.574, -0.061, 23.072], [-11.563, -0.064, 19.864], [-13.191, 0.871, 21.538], [-13.194, 2.738, 23.065], [-13.188, 2.738, 19.851], [-14.812, 3.67, 21.533], [-14.817, 5.536, 23.068], [-14.816, 5.545, 19.855], [-9.95, 0.868, 21.544], [-9.954, 2.739, 23.068], [-9.948, 2.733, 19.854], [-11.573, 3.669, 21.536], [-11.576, 5.535, 23.069], [-11.579, 5.537, 19.856], [-13.196, 6.47, 21.543], [-13.194, 8.339, 23.075], [-13.194, 8.342, 19.871], [-8.336, 3.671, 21.537], [-8.338, 5.538, 23.068], [-8.338, 5.54, 19.852], [-9.957, 6.469, 21.539], [-9.952, 8.337, 23.069], [-9.958, 8.334, 19.858], [-11.572, 9.272, 21.546], [-11.569, 11.145, 23.072], [-11.568, 11.138, 19.862], [-5.103, 3.673, 21.539], [-5.106, 5.541, 23.071], [-5.099, 5.549, 19.86], [-6.721, 6.476, 21.538], [-6.72, 8.345, 23.066], [-6.714, 8.344, 19.853], [-8.337, 9.274, 21.535], [-8.336, 11.143, 23.064], [-8.336, 11.141, 19.85], [-9.952, 12.078, 21.538], [-9.957, 13.948, 23.067], [-9.953, 13.95, 19.853], [-0.001, 0.003, 16.299], [-1.612, 5.612, 16.277], [-2.417, 2.339, 16.294], [-3.236, -0.932, 16.298], [-4.042, -4.203, 16.299], [-4.048, 7.939, 16.286], [-4.847, 4.669, 16.292], [-5.66, 1.407, 16.298], [-6.471, -1.856, 16.293], [-7.275, -5.129, 16.298], [-8.09, 3.74, 16.303], [-8.905, 0.474, 16.288], [-1.883, 0.464, 14.753], [-3.505, 6.073, 14.744], [-4.307, 2.804, 14.752], [-5.12, -0.461, 14.752], [-5.931, -3.734, 14.754], [-2.702, -2.802, 14.751], [-6.742, 5.14, 14.756], [-7.546, 1.878, 14.755], [-8.355, -1.394, 14.745], [-1.069, 3.734, 14.749], [-6.736, -7.007, 14.758], [-10.788, 0.938, 14.749], [-1.347, -1.398, 13.217], [-2.962, 4.205, 13.215], [-3.771, 0.938, 13.218], [-4.582, -2.332, 13.218], [-5.39, -5.603, 13.222], [-5.394, 6.542, 13.217], [-6.2, 3.274, 13.22], [-7.008, 0.008, 13.217], [-7.815, -3.266, 13.216], [-0.533, 1.871, 13.219], [-9.437, 2.342, 13.22], [-2.155, 7.48, 13.213], [0.0, 0.0, 10.079], [-1.618, 5.606, 10.079], [-2.428, 2.336, 10.079], [-3.237, -0.934, 10.079], [-4.046, -4.204, 10.079], [-4.046, 7.942, 10.079], [-4.855, 4.672, 10.079], [-5.664, 1.402, 10.079], [-6.473, -1.869, 10.079], [-7.282, -5.139, 10.079], [-8.092, 3.737, 10.079], [-8.901, 0.467, 10.079], [-1.888, 0.467, 8.545], [-3.506, 6.073, 8.545], [-4.316, 2.803, 8.545], [-5.125, -0.467, 8.545], [-5.934, -3.737, 8.545], [-2.697, -2.803, 8.545], [-6.743, 5.139, 8.545], [-7.552, 1.869, 8.545], [-8.361, -1.402, 8.545], [-1.079, 3.737, 8.545], [-6.743, -7.008, 8.545], [-10.789, 0.934, 8.545], [-1.349, -1.402, 7.0], [-2.967, 4.204, 7.0], [-3.776, 0.934, 7.0], [-4.585, -2.336, 7.0], [-5.394, -5.606, 7.0], [-5.394, 6.54, 7.0], [-6.204, 3.27, 7.0], [-7.013, 0.0, 7.0], [-7.822, -3.27, 7.0], [-0.539, 1.869, 7.0], [-9.44, 2.336, 7.0], [-2.158, 7.475, 7.0]]}, "structure_after_dft": {"cell_A": [[-3.237, 11.212, 0.0], [-8.092, -8.409, 0.0], [0.0, 0.0, 30.075]], "symbols": ["Mo", "S", "Se", "Mo", "S", "Se", "Mo", "S", "Se", "Mo", "S", "Se", "Mo", "S", "Se", "Mo", "S", "Se", "Mo", "S", "Se", "Mo", "S", "Se", "Mo", "S", "Se", "Mo", "S", "Se", "Mo", "S", "Se", "Mo", "S", "Se", "Mo", "S", "Se", "Se", "Se", "Se", "Se", "Se", "Se", "Se", "Se", "Se", "Se", "Se", "Se", "V", "V", "V", "V", "V", "V", "V", "V", "V", "V", "V", "V", "Se", "Se", "Se", "Se", "Se", "Se", "Se", "Se", "Se", "Se", "Se", "Se", "Se", "Se", "Se", "Se", "Se", "Se", "Se", "Se", "Se", "Se", "Se", "Se", "V", "V", "V", "V", "V", "V", "V", "V", "V", "V", "V", "V", "Se", "Se", "Se", "Se", "Se", "Se", "Se", "Se", "Se", "Se", "Se", "Se"], "positions_A": [[-11.574, -1.929, 21.477], [-11.571, -0.056, 22.992], [-11.559, -0.062, 19.783], [-13.189, 0.873, 21.46], [-13.192, 2.74, 22.979], [-13.187, 2.738, 19.761], [-14.81, 3.671, 21.453], [-14.816, 5.536, 22.984], [-14.818, 5.548, 19.77], [-9.944, 0.87, 21.47], [-9.95, 2.741, 22.984], [-9.944, 2.733, 19.768], [-11.571, 3.668, 21.458], [-11.574, 5.533, 22.986], [-11.582, 5.536, 19.771], [-13.196, 6.47, 21.47], [-13.192, 8.339, 22.997], [-13.197, 8.343, 19.792], [-8.332, 3.673, 21.459], [-8.336, 5.54, 22.983], [-8.339, 5.541, 19.764], [-9.958, 6.468, 21.462], [-9.948, 8.336, 22.987], [-9.962, 8.332, 19.774], [-11.57, 9.272, 21.474], [-11.562, 11.146, 22.991], [-11.564, 11.135, 19.781], [-5.103, 3.677, 21.463], [-5.107, 5.545, 22.99], [-5.1, 5.555, 19.779], [-6.722, 6.48, 21.462], [-6.717, 8.349, 22.982], [-6.714, 8.347, 19.764], [-8.336, 9.275, 21.456], [-8.331, 11.144, 22.979], [-8.336, 11.142, 19.76], [-9.948, 12.081, 21.46], [-9.953, 13.95, 22.983], [-9.952, 13.952, 19.765], [-0.008, -0.008, 16.326], [-1.602, 5.611, 16.281], [-2.395, 2.323, 16.313], [-3.245, -0.938, 16.318], [-4.057, -4.208, 16.33], [-4.071, 7.924, 16.297], [-4.842, 4.651, 16.31], [-5.652, 1.418, 16.322], [-6.471, -1.834, 16.31], [-7.261, -5.13, 16.328], [-8.091, 3.742, 16.344], [-8.916, 0.492, 16.305], [-1.875, 0.42, 14.773], [-3.508, 6.04, 14.773], [-4.247, 2.79, 14.774], [-5.125, -0.413, 14.772], [-5.949, -3.698, 14.775], [-2.761, -2.83, 14.772], [-6.751, 5.132, 14.775], [-7.541, 1.92, 14.774], [-8.363, -1.336, 14.773], [-1.017, 3.72, 14.773], [-6.733, -7.023, 14.776], [-10.835, 0.914, 14.774], [-1.365, -1.418, 13.229], [-2.943, 4.196, 13.233], [-3.76, 0.934, 13.226], [-4.598, -2.322, 13.232], [-5.396, -5.602, 13.254], [-5.404, 6.532, 13.24], [-6.188, 3.277, 13.245], [-7.01, 0.029, 13.232], [-7.816, -3.253, 13.238], [-0.526, 1.856, 13.24], [-9.443, 2.337, 13.248], [-2.165, 7.477, 13.234], [0.0, 0.0, 10.15], [-1.618, 5.606, 10.15], [-2.428, 2.336, 10.15], [-3.237, -0.934, 10.15], [-4.046, -4.204, 10.15], [-4.046, 7.942, 10.15], [-4.855, 4.672, 10.15], [-5.664, 1.402, 10.15], [-6.473, -1.869, 10.15], [-7.282, -5.139, 10.15], [-8.092, 3.737, 10.15], [-8.901, 0.467, 10.15], [-1.888, 0.467, 8.618], [-3.506, 6.073, 8.618], [-4.316, 2.803, 8.618], [-5.125, -0.467, 8.618], [-5.934, -3.737, 8.618], [-2.697, -2.803, 8.618], [-6.743, 5.139, 8.618], [-7.552, 1.869, 8.618], [-8.361, -1.402, 8.618], [-1.079, 3.737, 8.618], [-6.743, -7.008, 8.618], [-10.789, 0.934, 8.618], [-1.349, -1.402, 7.071], [-2.967, 4.204, 7.071], [-3.776, 0.934, 7.071], [-4.585, -2.336, 7.071], [-5.394, -5.606, 7.071], [-5.394, 6.54, 7.071], [-6.204, 3.27, 7.071], [-7.013, 0.0, 7.071], [-7.822, -3.27, 7.071], [-0.539, 1.869, 7.071], [-9.44, 2.336, 7.071], [-2.158, 7.475, 7.071]]}}], "notes_on_the_results": {"notes": ["in the second cell, the contact's top layer has distorted, by up to 0.07 Å, as in a charge density wave that fits this cell or by the sheet's pull, while the slab's bottom was held flat, so the barriers and the step in the vacuum level include any change that this makes in the contact", "the sheet is polar, so its ionisation energy and affinity are those of the side that faces the contact; on the free sheet's far side the vacuum level differs from that side's by +0.74 eV, in r²SCAN"]}, "run_times": ["starting structure from the learned potential PET-MAD, 2 runs (9 to 111 atoms): 18 to 25 s each on 16 vCPUs (AMD EPYC).", "r²SCAN+rVV10 relaxation in our DFT code (9 atoms): 75 s on 16 vCPUs (Intel Xeon).", "r²SCAN+rVV10 single point in our DFT code (9 atoms): 17 s on 16 vCPUs (AMD EPYC).", "r²SCAN+rVV10 single points on the whole and its two parts in our DFT code (9 atoms): 21 s on 16 vCPUs (AMD EPYC).", "r²SCAN+rVV10 relaxation in our DFT code (111 atoms): 1,090 s on 60 vCPUs (Intel Xeon).", "r²SCAN+rVV10 single point in our DFT code (111 atoms): 444 s on 60 vCPUs (Intel Xeon).", "r²SCAN+rVV10 single points on the whole and its two parts in our DFT code (111 atoms): 139 s on 60 vCPUs (AMD EPYC)."]}